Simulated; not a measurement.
{"formula": "Pt2Cu3Au", "space_group": "P4/mmm", "property": "Bader charges", "method": {"name": "r²SCAN, with Bader's analysis of the density", "program": "our DFT code", "known_error": "In our tests on over 100 crystals, our DFT code's and VASP's mean charges of an element differed by 0.01 e in the median, and by about 0.3 e at most, in perchlorates, where our DFT code's match a calculation with all the electrons."}, "notes": ["A Bader charge is not an oxidation state: in a salt it's usually smaller, and in an alloy it also counts how the atoms share the space.", "Our own script averages the atoms' charges, and gives any maximum of the density on a bond between two like atoms of a non-metal or metalloid to those atoms.", "Electrons between the atoms, as in an electride, count as an atom's unless the density has a maximum there.", "The values leave out spin–orbit coupling."], "values": {"mean_charges_e": {"Pt": -0.43, "Cu": 0.39, "Au": -0.3}, "mean_basin_volumes_Å3": {"Pt": 17.1, "Cu": 10.3, "Au": 17.6}}, "structure": {"cell": {"a": 2.794, "c": 10.598}, "sites": [["Pt", "2g", 0, 0, 0.1638], ["Cu", "1c", 0.5, 0.5, 0], ["Cu", "2h", 0.5, 0.5, 0.3263], ["Au", "1b", 0, 0, 0.5]], "relaxed_in": "r²SCAN", "starting_structure": "a calculated one from the Alexandria database"}, "ground_state": {"method": "r²SCAN", "program": "our DFT code", "energy_above_hull_meV_per_atom": 10, "magnetic_order": "none"}, "run_times": {"this_property": ["Our DFT code, r²SCAN single point with Bader charges (6 atoms, 1,014 k-points): 19 s on 4 vCPUs (AMD EPYC)."]}}